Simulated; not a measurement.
{"formula": "Ce5Tl3", "space_group": "I4/mcm", "property": "surface energy and work function", "of": {"face": "(1 1 0)", "termination": "half a plane of Ce2Tl2, with 2 Ce at 1.72 Å beneath it as cut"}, "method": {"name": "r²SCAN on a slab", "program": "dft", "known_error": "In our r²SCAN tests on four faces of Fe and Ni, work functions were 0.25 to 1.0 eV too low, and Fe's mean surface energy matched measurement; other magnets' are untested."}, "notes": ["The slab was started in the crystal's magnetic order, and no other was tried at the face.", "Its f electrons can settle in other orbitals than the crystal's, which isn't checked directly. In our tests that moved a metal's surface energy by about 0.1 J/m², and made an oxide's far too high.", "The surface stress is rough: in our test on one face of a metal, it went from 0.8 to 1.9 N/m with the mesh and the thickness.", "The moments are sizes, for each element's outermost atoms, however deep those lie. Each is within a sphere whose radius is about 0.4 of its atom's shortest bond, so a change in that bond at the face changes the value by that alone.", "The cut leaves half of one plane on each side, and a face that ends in a whole plane can have very different values.", "The cut breaks 21.6 Ce–Ce (3.08 to 4.02 Å) and 21.6 Ce–Tl (3.27 to 3.56 Å) bonds per nm², for the two new faces together.", "The slab is bare and stoichiometric. A learned potential (PET-OMat) chose its cut and starting positions, from which r²SCAN relaxed it, with its middle held. A reconstruction may have been missed, and no other thickness was tried.", "The values leave out spin–orbit coupling.", "The remaining notes are on the crystal's structure and ground state.", "r²SCAN leaves the 4f electron of trivalent Ce at the Fermi level, which can make an insulator a metal. A partly filled 4f shell has several states in r²SCAN, and a calculation can end in one that is up to 0.1 eV per atom above the lowest.", "r²SCAN can give a metal moments that are too large, or that the real one lacks, and can choose the wrong order."], "caution": "Some of these results are doubtful; see the notes after them.", "structure": {"cell": {"a": 12.742, "c": 6.167}, "sites": [["Ce", "4b", 0, 0.5, 0.25], ["Ce", "16k", 0.0866, 0.222, 0], ["Tl", "4a", 0, 0, 0.25], ["Tl", "8h", 0.1598, 0.6598, 0]], "relaxed_in": "r²SCAN", "starting_structure": "a calculated one from the Open Quantum Materials Database", "slab": {"atoms": 32, "thickness_A": 18.0, "surface_cell": {"a": 6.17, "b": 9.52, "gamma": 71.1}}}, "values": {"surface_energy_J_per_m2": 1.05, "work_function_eV": 3.58, "tensile_surface_stress_averaged_over_directions_N_per_m": 0.7, "outer_atoms_move_out_from_slab_middle_A": {"Ce": -1.44, "Tl": -0.36}, "moment_within_spheres_of_topmost_atoms_μB": {"Ce": 0.59}, "their_moment_within_spheres_in_the_crystal_μB": {"Ce": 1.19}}, "ground_state": {"method": "r²SCAN", "program": "dft", "energy_above_hull_meV_per_atom": 0, "magnetic_order": "ferromagnetic"}, "notes_on_the_results": {"notes": ["Those differ slightly, which adds to the error of any difference between the runs, and can by itself fail a check.", "Relaxing forms new Ce–Ce bonds of 2.62 Å in place of severed ones.", "It moves Ce atoms by up to 2.1 Å, so the values are of a face that has rearranged, and may no longer end as it was cut.", "Another cut of this face gives 1.03 J/m².", "The remaining notes are on the crystal's structure and ground state.", "Learned potentials relaxed some other structures of this formula and put them higher, and DFT didn't calculate them, so one may still be lower."]}, "run_times": {"this_property": ["The learned potential PET-OMat, first guess at the structure, which DFT may not use (16 atoms): 12 s on 4 vCPUs (AMD EPYC).", "The learned potential PET-OMat, screening and relaxations of candidate slabs, 4 runs (at most 96 atoms): from 1.7 min (1 face) to 12 min (12 faces) on 16 vCPUs (AMD EPYC), summing to 21 min.", "r²SCAN relaxation in a fixed cell, 5 runs (spin-polarised, cell with vacuum): from 22 min (32 atoms, 16 k-points, 23 steps) to 64 min (64 atoms, 12 k-points, 13 steps) on 16 vCPUs, summing to 3.2 h.", "r²SCAN single point, 8 runs (spin-polarised): from 8.7 min (16 atoms, 480 k-points) to 54 min (32 atoms, 36 k-points, cell with vacuum) on 16 vCPUs, summing to 2.7 h.", "r²SCAN single point (16 atoms, 432 k-points, spin-polarised): 21 min on 16 vCPUs (Intel Xeon).", "Together these used 106 vCPU-hours.", "These runs were for 5 cuts of its faces together."]}}